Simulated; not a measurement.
{"formula": "AgBO2", "space_group": "C2/c", "property": "Seebeck coefficient against doping and temperature", "of": {"carriers": "electrons"}, "method": {"name": "Boltzmann equation at a constant relaxation time, on HSE06's bands with spin–orbit coupling, as our own script fitted them to its levels and r²SCAN's", "program": "The DFT code and BoltzTraP2 26.3.1", "known_error": "In our only tests with gaps over 1 eV in r²SCAN, on three oxides and TiCoSb, whose gaps reach 2.2 eV, it fell short of all 14 measured coefficients, typically by a third."}, "notes": ["BoltzTraP2 interpolated the bands from 337 k-points that symmetry leaves distinct, and misses further points near the edges by about 1 meV.", "Each mass is that of one parabolic band with as many electrons and the same conductivity or Seebeck coefficient.", "The values without an axis are for grains of all orientations side by side. In so low a symmetry the axes are the conductivity's principal ones, which are found anew at each doping and temperature.", "While one sign of carrier conducts, the coefficient depends on how the relaxation time changes with energy, and not on its length. The second set of values has scattering in proportion to the density of states, which in doped crystals missed measurements by more, nearly always falling short, and sometimes had the wrong sign.", "The highest power factor is sought among the dopings of 10¹⁷ to 10²¹ per cm³ that give the coefficient the carriers' own sign, and leave the Fermi level within 0.5 eV of the gap.", "Doping only moves the Fermi level in the static crystal's bands, which is crude at 10²¹ per cm³. Phonon drag and polarons are left out, and whether the crystal can be so doped or so heated isn't calculated.", "The remaining notes are on the crystal's structure and ground state.", "r²SCAN+rVV10 puts Cu's and Ag's filled d levels too high, so such a compound's gap is typically 0.8 to 1.5 eV too narrow, and can close."], "caution": "The crystal's structure or ground state is in some doubt; see the notes after the results.", "structure": {"cell": {"a": 6.25, "b": 8.13, "c": 4.022, "beta": 110.76}, "sites": [["Ag", "4e", 0, 0.1245, 0.25], ["B", "4e", 0, 0.5022, 0.25], ["O", "8f", 0.1294, 0.4054, 0.5698]], "relaxed_in": "r²SCAN+rVV10", "starting_structure": "a calculated one from the Alexandria database"}, "values": {"net_doping_per_cm3": [1e+18, 1e+19, 1e+20, 1e+21], "seebeck_coefficient_microvolt_per_K": {"300 K": [-474, -279, -110, -28], "600 K": [-566, -369, -183, -56], "900 K": [-621, -423, -232, -82]}, "seebeck_coefficient_with_scattering_by_density_of_states_microvolt_per_K": {"300 K": [-422, -230, -76, -13], "600 K": [-513, -317, -136, -27], "900 K": [-566, -369, -180, -43]}, "seebeck_coefficient_by_axis_microvolt_per_K": {"best conducting": {"300 K": [-474, -279, -110, -28], "600 K": [-566, -369, -182, -55], "900 K": [-620, -422, -231, -80]}, "second": {"300 K": [-474, -280, -111, -29], "600 K": [-567, -370, -184, -58], "900 K": [-623, -425, -234, -84]}, "third": {"300 K": [-472, -277, -109, -30], "600 K": [-564, -367, -181, -59], "900 K": [-620, -423, -232, -88]}}, "conductivity_over_relaxation_time_1e18_per_ohm_m_s": {"300 K": [0.038, 0.38, 3.6, 30], "600 K": [0.036, 0.36, 3.5, 30], "900 K": [0.034, 0.34, 3.3, 29]}, "conductivity_over_relaxation_time_by_axis_1e18_per_ohm_m_s": {"best conducting": {"300 K": [0.066, 0.66, 6.4, 52], "600 K": [0.063, 0.63, 6.2, 52], "900 K": [0.06, 0.6, 5.9, 50]}, "second": {"300 K": [0.031, 0.31, 3.0, 26], "600 K": [0.03, 0.3, 2.9, 25], "900 K": [0.028, 0.28, 2.8, 25]}, "third": {"300 K": [0.016, 0.16, 1.5, 12], "600 K": [0.015, 0.15, 1.4, 12], "900 K": [0.014, 0.14, 1.4, 12]}}, "fermi_level_above_the_conduction_band_bottom_eV": {"300 K": [-0.08, -0.01, 0.08, 0.37], "600 K": [-0.21, -0.09, 0.06, 0.36], "900 K": [-0.37, -0.19, 0.01, 0.35]}, "conductivity_mass_in_electron_masses": {"300 K": [0.75, 0.75, 0.78, 0.94], "600 K": [0.79, 0.79, 0.81, 0.95], "900 K": [0.82, 0.83, 0.84, 0.97]}, "seebeck_mass_in_electron_masses": {"300 K": [0.86, 0.86, 0.87, 0.95], "600 K": [0.88, 0.88, 0.89, 0.95], "900 K": [0.9, 0.9, 0.9, 0.96]}, "highest_power_factor_over_relaxation_time_1e10_W_per_m_K2_s": {"300 K": 4.5, "600 K": 12, "900 K": 22}, "doping_at_that_power_factor_per_cm3": {"300 K": 7e+19, "600 K": 2e+20, "900 K": 4e+20}, "seebeck_coefficient_at_that_power_factor_microvolt_per_K": {"300 K": -129, "600 K": -135, "900 K": -137}, "gap_of_these_bands_eV": 3.17}, "ground_state": {"method": "r²SCAN+rVV10", "program": "dft", "energy_above_hull_meV_per_atom": 87, "magnetic_order": "none"}, "notes_on_the_results": {"notes": ["The bands are r²SCAN's, corrected by a fit to HSE06's own levels at 60 k-points. Near the edges the fit misses a point that is left out of it by about 1 meV, on average.", "The bands have a gap of 3.17 eV, against a gap of 2.00 eV in r²SCAN with spin–orbit coupling.", "Within 0.3 eV of their bottom, the conduction bands have minima at Γ (one valley).", "The remaining notes are on the crystal's structure and ground state.", "Another structure of this formula, one from the Materials Project in space group Pbcn, lies 85 meV per atom below the crystal."]}, "run_times": {"this_property": ["r²SCAN single point, 2 runs (8 atoms): 8 s (96 k-points) and 12 s (441 k-points) on 4 vCPUs (AMD EPYC).", "r²SCAN single point with band energies, 3 runs (8 atoms, 96 k-points): from 7 s (bands at 10 k-points) to 14 s (bands at 173 k-points) on 4 vCPUs (AMD EPYC), summing to 29 s.", "r²SCAN+SOC single point with band energies, 4 runs (8 atoms, 96 k-points): from 7 s (bands at 47 k-points) to 13 s (bands at 183 k-points) on 16 vCPUs (Intel Xeon), summing to 40 s.", "r²SCAN+SOC single point with band energies (8 atoms, 96 k-points, bands at 11 k-points): 20 s on 4 vCPUs (Intel Xeon).", "Gaussian-process model of a hybrid's correction to the bands, 3 runs: 1 to 2 s each on 4 vCPUs (AMD EPYC), summing to 4 s.", "HSE06+SOC single point with band energies, 2 runs (8 atoms, 75 k-points, light settings): 37 s (bands at 20 k-points) and 68 s (bands at 16 k-points) on 16 vCPUs.", "BoltzTraP2, band interpolation and Boltzmann transport (8 atoms, 3 bands, 337 irreducible k-points): 8 s on 4 vCPUs (AMD EPYC).", "BoltzTraP2, band interpolation and search for valleys (8 atoms, 3 bands, 337 irreducible k-points): 5 s on 4 vCPUs (AMD EPYC).", "Together these used 44 vCPU-minutes."]}}